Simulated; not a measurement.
{"formula": "Pr2Ga", "space_group": "Pnma", "property": "Bader charges", "method": {"name": "r²SCAN, with Bader's analysis of the density", "program": "our DFT code", "known_error": "In our tests on ten compounds of lanthanides with 4f in the core, our DFT code's charge on the lanthanide was 0.03 to 0.08 e higher than VASP's, and no other element's differed by more."}, "notes": ["Sites are numbered by element in the order of the structure's list, and are given only where an element's atoms differ by 0.05 e or more.", "A Bader charge is not an oxidation state: in a salt it's usually smaller, and in an alloy it also counts how the atoms share the space.", "Our own script averages the atoms' charges, and gives any maximum of the density on a bond between two like atoms of a non-metal or metalloid to those atoms.", "Electrons between the atoms, as in an electride, count as an atom's unless the density has a maximum there.", "The remaining notes are on the crystal's structure and ground state.", "Pr is calculated as trivalent, with its 4f electrons held in the core, so their moment and levels are left out. Its PAW file is pslibrary's, regenerated with an added f projector that was set by agreement with VASP."], "caution": "The crystal's structure or ground state is in some doubt; see the notes after the results.", "values": {"mean_charges_e": {"Pr": 0.91, "Ga": -1.81}, "charges_of_unlike_sites_e": {"Pr1": 0.82, "Pr2": 1.0}, "mean_basin_volumes_Å3": {"Pr": 26.5, "Ga": 33.8}}, "structure": {"cell": {"a": 6.795, "b": 5.227, "c": 9.78}, "sites": [["Pr", "4c", 0.0078, 0.25, 0.1916], ["Pr", "4c", 0.1874, 0.25, 0.5839], ["Ga", "4c", 0.217, 0.25, 0.9024]], "relaxed_in": "r²SCAN", "starting_structure": "a calculated one from the Materials Project"}, "ground_state": {"method": "r²SCAN", "program": "our DFT code", "energy_above_hull_meV_per_atom": 18, "magnetic_order_without_4f_moments": "none"}, "notes_on_the_results": {"notes": ["The remaining notes are on the crystal's structure and ground state.", "Learned potentials relaxed some other structures of this formula and put them higher, and DFT didn't calculate them, so one may still be lower."]}, "run_times": {"this_property": ["Our DFT code, r²SCAN single point with Bader charges (12 atoms, 280 k-points): 19 s on 16 vCPUs (AMD EPYC)."]}}